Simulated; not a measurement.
{"formula": "ScRhIr2B", "space_group": "P4/mmm", "property": "Mössbauer parameters", "of": {"nucleus": "193Ir"}, "method": {"name": "r²SCAN", "program": "dft", "known_error": "These runs use's own PAW data, which differ from the ground state's."}, "notes": ["Spin–orbit coupling is left out, which can move the gradients at and beside Ir. In our tests it moved some heavy elements' by next to nothing, and Bi's in Bi₂Se₃ by over half."], "structure": {"cell": {"a": 4.107, "c": 4.112}, "sites": [["Sc", "1a", 0, 0, 0], ["Rh", "1c", 0.5, 0.5, 0], ["Ir", "2e", 0, 0.5, 0.5], ["B", "1d", 0.5, 0.5, 0.5]], "relaxed_in": "r²SCAN", "starting_structure": "a calculated one from the Alexandria database"}, "values": {"sites": {"Ir": {"isomer_shift_mm_per_s": -0.17, "quadrupole_splitting_mm_per_s": -2.42, "Vzz_1e21_V_per_m2": -15.4, "asymmetry": 0.3, "Vzz_axis": "at right angles to c (towards a neighbouring B)"}}}, "ground_state": {"method": "r²SCAN", "program": "dft", "energy_above_hull_meV_per_atom": 51, "magnetic_order": "none"}, "notes_on_the_results": {"notes": ["The parameters are for atoms at rest. Velocities are for the γ ray of 73 keV. The splitting has the sign of eQVzz, for the ground level's tabulated quadrupole moment Q of +751 mb (Stone, IAEA, INDC(NDS)-0833, 2021).", "By Löwdin's projections in the DFT code, Ir's d orbitals hold 7.98 electrons, and dxy + dx²−y² − (dxz + dyz)/2 − dz² is +0.39, with z along the axis of Vzz. These counts move charge from anions to cations, so they compare only between sites with like neighbours, and to about 0.03 electron. A positive imbalance makes Vzz more positive, but uneven p orbitals, which aren't counted, often outweigh it.", "The isomer shift is against Ir metal, from the density at the nucleus by a straight line that is fitted to the measured shifts of 7 sites. So few sites make the known error itself unsure, and five of them are complex ions, which we calculated in salts of our own choice."]}, "run_times": {"this_property": ["r²SCAN single point with electric field gradients (5 atoms, 5,488 k-points): 64 s on 4 vCPUs (Intel Xeon).", "r²SCAN single point with electric field gradients on a coarser k-mesh as a check (5 atoms, 2,560 k-points): 35 s on 4 vCPUs (Intel Xeon).", "r²SCAN single point (5 atoms, 1,296 k-points): 10 s on 4 vCPUs (AMD EPYC).", "Together these used 7.3 vCPU-minutes."]}}